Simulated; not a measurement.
{"film": "amorphous In–Ga oxide (In:Ga = 1:2)", "defect": "one added H", "series": "Added H atoms in amorphous In–Ga oxide (In:Ga = 1:2), from site to site", "method": "Plane-wave PAW DFT in our DFT code, at the one k-point (¼, ¼, ¼) and at the film's own fixed lattice. r²SCAN found the structures, with the middle of a smooth cutoff at 330 eV in the searches and then at 540 eV. HSE06, DD-PBE0 and HISS are single points at those structures, at 510 eV. DD-PBE0 has 1/ε∞ = 0.284 of exact exchange, by the film's calculated ε∞, and HISS is a double range-separated hybrid. An even number of electrons was relaxed without spin, and then tested for a lower magnetic state in r²SCAN, but in the hybrids only at saddles with a narrow gap. \"HSE06, relaxed\" is no single point, but has each structure converged again in HSE06. At each charge DFT relaxed starting structures about the site, and for a full shell that stayed there a learned potential proposed more. The lowest form at the site was taken, which needn't be the lowest in the cell. Where hops were searched, it then settled, step by step, into any lower minimum that it reaches with its electrons kept, either over less than 0.2 eV or, if that minimum is no hop away, by a way no higher than its lowest hop. Values are for the settled form unless they say otherwise. H was searched throughout one sphere, of radius 3.5 Å about an O, so its forms lie at different places. At +1 it's a hydroxyl. At −1 it was searched as H⁻ on metal, and separately as a hydroxyl beside two electrons that metals trap within 4.2 Å of the H, and a level takes the lower of those in each method unless it says otherwise. That second search mostly began by drawing two metals together as the O between them made way. It had no learned potential, hops or settling, so how fast its form arises is unknown, and charge 0 wasn't started from it. A formation energy has the Fermi level at the conduction edge, counts O from ½O₂ and H from ½H₂ at rest, and has Kumagai and Oba's correction for a charge's images. A level (q/q′) is the Fermi level at which those charges tie. Levels are counted from the same method's conduction edge in the perfect cell, with its atoms at rest, so a negative one is in the gap and a positive one in the band. That edge is at Γ, from a 2×2×2 mesh. Electrons that spread over more than a quarter of the atoms are the band's, and give no value. Atoms' shares and charges, lengths and harmonic wavenumbers are r²SCAN's. A free energy adds the ideal gas and three modes for each atom that comes or goes, and no other change in the film's vibrations or edges. To see whether the glass itself had relaxed, each full shell's form was undone, with any missing O put back in the best of up to 25 holes. A form one hop away wasn't, and may include such a gain. It's the end of one of the lowest few hops, and others may end lower. In, Ga and Zn count as bonded to O within 2.65, 2.35 and 2.5 Å, and to H within 2.45, 2.2 and 2.25. A bond to O is broken or made if it passes that by 0.15 Å on both sides. Coordinates are in Å from the O, the vacant site, the H or the middle of two H.", "film's_making": "The film is modelled by 8 cubic, periodic and stoichiometric cells of 180 atoms, with no surface and no hydrogen of their own. A learned potential cooled each from a melt, at 10 K/ps from 1,900 to 700 K, at no pressure. r²SCAN relaxed the cells to zero pressure, though a cube keeps a shear stress of about 1 GPa, and aged them: it put a vacancy (neutral, and +2) or a proton at each O, or a hydride beside each metal atom, relaxed, undid that and relaxed again, and kept any form that was over 0.04 eV lower with no O–O or metal–metal bond. A wider search can still find lower ones. A sputtered or ALD film isn't made so, and its structure may differ.", "known_errors": "At 34 sites r²SCAN's search was repeated with twice the effort and another seed. Of their 60 forms, 49 kept their energy within 0.05 eV. Seven came out lower, by up to 0.4 eV (about 30% of r²SCAN's gap), and four higher, by up to 0.75. Forms in five compositions were relaxed again in cells eight times as large, in r²SCAN at the lower cutoff and with no new search. Some bare vacancies then gave their electrons to the band, and fell by 0.4 to 1.5 eV (30% of r²SCAN's gap or more), so the small cell can hold forms that a film wouldn't. They were all three neutral ones whose filled level lay within 0.3 eV of the conduction edge, three of 13 from there to 0.7, and seven of nine at +1 within 0.6, but none of 13 deeper forms. With electrons kept at the defect, 39 levels moved by 0.05 eV (root mean square; 4% of that gap), and 81 formation energies by 0.06, but 20 others, in which more than five atoms move over 0.5 Å, by 0.18 (15%). At the same structures, 16 r²SCAN levels differed in VASP by 0.04 eV, and 40 formation energies by 0.07 (root mean squares; 3 and 5% of the gap). From each method's conduction edge, 29 levels lay on average 0.57 eV higher in r²SCAN than in the RPA with G₀W₀'s edge, and 0.40 higher in HSE06 (19 and 14% of G₀W₀'s gap). DD-PBE0's and HISS's differed from the RPA's by 2 and 5% of it (root mean squares), though their gaps are 17% wider. Those tests were made before the hydroxyl was searched at −1. With about twice the starts its energy stayed within 0.05 eV at 17 of 24 sites, fell at six, by up to 0.3 eV (about 25% of r²SCAN's gap), and rose at one, by 0.4. A site then also starts from the whole cell's other minima, which lowered about one in eight, by a median of 0.3 eV and up to 1.2. Others may be missed by as much. In cells eight times as large, 20 forms with two electrons trapped beside one H were relaxed again too. Five of the nine whose filled level lay over r²SCAN's conduction edge or within 0.3 eV of it gave them to the band, but none of 11 deeper ones. With their electrons kept, their levels moved by 0.05 eV (root mean square; 3% of r²SCAN's gap). With the hydroxyl, 13 r²SCAN levels differed in VASP by 0.02 eV (2% of the gap), and 11 lay on average 0.57 eV over the RPA's, HSE06's 0.36 over, DD-PBE0's 0.04 under and HISS's 0.06 over (19, 12, 1 and 2% of G₀W₀'s gap). The correction for images puts its whole charge at the H, which by a model of two point charges lowers its level by about 0.02 eV.", "lab_check": "We found no measured thermodynamic level or formation energy of this defect in an amorphous film, so those and their trends with composition are unchecked. r²SCAN and HSE06 make H a shallow donor in crystalline ZnO, In₂O₃ and β-Ga₂O₃, as H or muonium is observed to be, while DD-PBE0 and HISS put its (+1/−1) level 0.3 eV under β-Ga₂O₃'s conduction edge. In dense amorphous InGaZnO₄ each method makes the lowest H⁺ stabler than the lowest H⁻ up to the conduction edge, in all eight cells, and in HSE06 no neutral atom was stable at any of 58 sites, as measured carriers and muons imply. A hydroxyl beside two trapped electrons, which was searched after that check, is stabler than the cell's lowest H⁺ at the edge in one of them in DD-PBE0 and HISS, and in none in r²SCAN or HSE06. With no bar set, H⁻'s filled level there (at the 50 or so sites where it stood out from the valence band) was on average 27% shallower in HSE06 than a measured state that grows with H but may be OH's, and 3 to 6% deeper in HISS and DD-PBE0. Five of hydrogen's harmonic wavenumbers in crystalline ZnO and In₂O₃ were 5.3% from measured ones in r²SCAN (root mean square, with the stretches' anharmonicity taken out), which just misses our bar of 5%. HSE06's gap of amorphous InGaZnO₄ is 21% under measured ones, and DD-PBE0's and HISS's are 8 to 9% over.", "cell": {"atoms": "In24 Ga48 O108", "side_Å": 13.04, "film's_density_g/cm³": 5.82}, "site": "cell 5, site 73, an O that was chosen at random, apart from its cell's others", "cell's_gap_eV": {"r²SCAN": 1.83, "HSE06": 2.89, "DD-PBE0": 3.92, "HISS": 3.87, "HSE06, relaxed": 2.94}, "calculated_static_permittivity_in_the_correction": 12.8, "charges": [{"charge": "+1", "starting_structures": "60, of which 11 went to another place or bonding", "hydrogen_is": "a hydroxyl", "hydrogen": [{"nearest_O_Å": 0.986, "next_O_Å": 1.7, "between_those_O_Å": 2.65, "nearest_O's_metals": "Ga at 1.90 Å (4 O), Ga at 2.15 Å (6 O), In at 2.59 Å (5 O)", "Bader_charge_e": 0.62}], "from_the_chosen_site_Å": 2.58, "film's_change": {"furthest_move": "O by 1.16 Å", "move_over_0.5_Å": "6 O", "bonds_broken": "1 In–O and 2 Ga–O", "bonds_made": "2 Ga–O"}, "atoms_within_3.5_Å_xyz": "H 0.00 0.00 0.00; O -0.05 -0.38 0.91; O 0.35 0.17 -1.65; Ga -0.83 -2.09 0.61; O 2.24 1.27 0.14; O -0.97 2.38 -0.32; Ga -1.11 1.40 -1.97; In 1.07 1.79 1.77; Ga 1.80 1.46 -1.64; O -2.17 -1.79 -0.61; Ga -1.35 -0.04 2.59; Ga 1.19 -1.28 -2.44; O -2.73 0.50 1.36; O -0.87 1.89 2.50; O -2.85 0.85 -1.50; Ga -3.33 -0.37 -0.19; In 3.37 -0.56 0.29; O 2.61 -1.78 -1.35; O 2.42 -1.89 1.60; Ga -2.37 2.34 0.95; O -1.46 -2.09 2.36", "H's_wavenumbers_cm⁻¹": [3292, 1133, 780], "formation_energy_eV": {"r²SCAN": -0.74, "HSE06": -0.56, "DD-PBE0": -0.15, "HISS": -0.3, "HSE06, relaxed": -0.52}, "of_which_the_images'_correction_in_r²SCAN_eV": 0.08}, {"charge": "0", "searched_without": "any start from the hydroxyl beside trapped electrons, which with one electron may be a form too, and the lowest", "starting_structures": "2, of which 1 trapped their charge elsewhere in the film and 1 gave electrons to the conduction band", "no_form": "r²SCAN found none here, and the hybrids weren't tried."}, {"charge": "−1", "searched_as": "H⁻ on metal", "starting_structures": "45, of which 7 gave electrons to the conduction band and 2 went to another place or bonding", "hydrogen_is": "H on metal", "hydrogen": [{"nearest_O_Å": 2.403, "its_metals": "Ga at 1.80 Å (4 O), In at 1.96 Å (5 O), In at 2.10 Å (5 O)", "Bader_charge_e": -0.49}], "from_the_chosen_site_Å": 2.3, "film's_change": {"furthest_move": "In by 0.68 Å", "move_over_0.5_Å": "1 In and 1 O", "bonds_made": "3 In–O"}, "atoms_within_3.5_Å_xyz": "H 0.00 0.00 0.00; Ga 0.28 -1.23 1.28; In -0.83 1.76 -0.18; In 1.42 -0.39 -1.50; O 1.04 -2.15 -0.26; O -2.32 -0.27 -0.58; O 1.75 -0.23 1.87; O 0.51 1.72 -1.86; O 0.42 2.07 1.57; O -1.44 -1.40 1.90; O 2.62 1.00 -0.46; Ga 2.21 1.61 1.24; O -2.66 2.02 0.78", "H's_wavenumbers_cm⁻¹": [1430, 957, 810], "highest_filled_Kohn–Sham_level_with_over_8%_on_H,_where_near_or_over_the_valence_edge_eV": {"r²SCAN": -1.63, "HSE06": -2.58, "DD-PBE0": -3.58, "HISS": -3.46, "HSE06, relaxed": -2.46}, "formation_energy_eV": {"r²SCAN": 0.76, "HSE06": 0.67, "DD-PBE0": 0.23, "HISS": 0.32, "HSE06, relaxed": 0.63}, "of_which_the_images'_correction_in_r²SCAN_eV": 0.08, "to_add_for_a_free_energy_eV": {"for its H, against 0.05 bar of H₂": {"100 °C": 0.31}}}, {"charge": "−1", "searched_as": "a hydroxyl beside two trapped electrons", "starting_structures": "100, of which 35 gave electrons to the conduction band, 15 went to another place or bonding and 5 trapped their charge elsewhere in the film", "hydrogen_is": "a hydroxyl", "hydrogen": [{"nearest_O_Å": 0.976, "next_O_Å": 2.57, "between_those_O_Å": 3.15, "nearest_O's_metals": "Ga at 2.10 Å (5 O), In at 2.18 Å (5 O), In at 2.32 Å (6 O)", "Bader_charge_e": 0.56}], "trapped_electrons": {"of_the_highest_filled_level": "Ga with 3 O has 19% (and gains 0.67 e), Ga with 3 O has 17% (and gains 0.52 e)", "closest_of_those_metals": "Ga–Ga at 2.53 Å, against 2.98 in the perfect film"}, "from_the_chosen_site_Å": 2.39, "film's_change": {"furthest_move": "O by 2.00 Å", "move_over_0.5_Å": "3 O and 3 In", "bonds_broken": "2 In–O and 3 Ga–O", "bonds_made": "6 In–O and 2 Ga–O"}, "atoms_within_3.5_Å_xyz": "H 0.00 0.00 0.00; O 0.79 0.36 0.45; Ga -2.01 -1.41 -0.10; Ga 1.18 -0.87 2.10; O -0.47 0.78 -2.41; In 0.35 2.48 0.74; Ga -2.40 0.61 1.36; In 2.76 -0.37 -0.53; O 1.98 -1.92 0.69; O -0.56 -0.97 2.63; O -0.93 -2.84 -0.64; O 1.77 -1.20 -2.28; O -1.58 2.30 1.51; O 1.43 2.84 -1.02; Ga 0.28 -0.66 -3.31; Ga 0.91 2.13 -2.62", "H's_wavenumbers_cm⁻¹": [3498, 918, 647], "trapped_electrons'_Kohn–Sham_level_eV": {"r²SCAN": -0.88, "HSE06": -1.54, "DD-PBE0": -2.48, "HISS": -2.16, "HSE06, relaxed": -1.62}, "formation_energy_eV": {"r²SCAN": 0.43, "HSE06": 0.27, "DD-PBE0": -0.17, "HISS": -0.06, "HSE06, relaxed": 0.24}, "of_which_the_images'_correction_in_r²SCAN_eV": 0.06, "relaxed_at_+1,_in_r²SCAN_at_the_lower_cutoff": {"over_the_form_given_at_+1_eV": 0.97, "film's_furthest_atom_from_its_first_place_Å": 2.21}}], "level_(+1/−1)_from_the_conduction_edge_eV": {"r²SCAN": 0.58, "HSE06": 0.42, "DD-PBE0": -0.01, "HISS": 0.12, "HSE06, relaxed": 0.38}, "that_level_with_each_form_at_−1_eV": {"searched as H⁻ on metal": {"r²SCAN": 0.75, "HSE06": 0.62, "DD-PBE0": 0.19, "HISS": 0.31, "HSE06, relaxed": 0.57}, "searched as a hydroxyl beside two trapped electrons": {"r²SCAN": 0.58, "HSE06": 0.42, "DD-PBE0": -0.01, "HISS": 0.12, "HSE06, relaxed": 0.38}}, "stable_charge_at_the_conduction_edge,_before_any_hop": {"r²SCAN": "+1", "HSE06": "+1", "DD-PBE0": "−1", "HISS": "+1", "HSE06, relaxed": "+1"}, "those_methods_agree_on_it": false, "notes": ["At charge +1, the film doesn't go back once the defect is undone, but in r²SCAN stays 0.08 eV over where it began.", "In the second form at −1, the film doesn't go back once the defect is undone, but in r²SCAN stays 0.68 eV over where it began."], "note_on_the_runs": "A run of rough relaxations has up to four, with the time of all and the steps of the longest.", "run_times": ["rough r²SCAN relaxations of a search, in our DFT code, 60 runs (180 to 181 atoms): 89 to 3,940 s each on 4 vCPUs (AMD EPYC, Intel Xeon).", "relaxations with a learned potential, and not DFT, 2 runs (181 atoms): 6 to 8 s each on one shared H100.", "r²SCAN relaxation and single point, in our DFT code, 6 runs (180 to 181 atoms): 162 to 277 s each on 8 vCPUs (AMD EPYC, Intel Xeon).", "single points in HSE06, DD-PBE0, HISS, with the search for lower states, in our DFT code, 4 runs (180 to 181 atoms): 45 to 63 s each on one H100.", "HSE06 relaxation and single point, in our DFT code, 4 runs (180 to 181 atoms): 26 to 33 s each on one H100.", "r²SCAN force constants by finite differences, in our DFT code, 3 runs (181 atoms): 180 to 524 s each on 8 vCPUs (AMD EPYC).", "the molecule H₂ in each method, in our DFT code (2 atoms): 43 s on one H200.", "single points in r²SCAN, HSE06, DD-PBE0, HISS, with the search for lower states, in our DFT code (180 atoms): 138 s on one H100.", "single points in HSE06, with the search for lower states, in our DFT code (180 atoms): 41 s on one H100."]}